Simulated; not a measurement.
{"formula": "BiTa3O9", "space_group": "P2_1/m", "property": "infrared spectrum", "method": {"name": "r²SCAN, from the harmonic vibrations at Γ and the Born charges", "program": "dft", "known_error": "In our tests of r²SCAN on 200 measured infrared and Raman lines of 41 crystals, half of the frequencies were within 1.6% and nine in ten within 7%, soft ones worst, but no intensity was compared with a measurement."}, "notes": ["By symmetry, the optical modes are 20Ag + 16Bg, seen in Raman spectra alone; and 18Au + 21Bu, seen in infrared spectra alone.", "Only a few kinds of bond are examined in naming a mode's motion, so it may also stretch others.", "The lines are at their harmonic, transverse frequencies, and a negative one is imaginary. Stability away from Γ wasn't calculated. Intensities are areas, averaged over directions and for a mole of the formula as it's written. A relative one has the largest as 100, and is null where symmetry forbids the line. Brackets give the direction of the field that is absorbed. Only the main shares of the kinetic energy are given.", "The values leave out spin–orbit coupling.", "The remaining notes are on the crystal's structure and ground state.", "With spin–orbit coupling a gap in r²SCAN is usually too narrow, so it needn't be nearer the real one than the gap without."], "caution": "Some of these results are doubtful; see the notes after them.", "values": {"infrared_active_lines": 39, "strongest_line_cm-1": null, "as_calculated_for_the_unstable_structure": {"strongest_line_cm-1": 114, "its_intensity_km_per_mol": 2054, "total_intensity_km_per_mol": 24489, "highest_polar_longitudinal_frequency_cm-1": 934, "lines": [{"frequency_cm-1": -64, "symmetry": "Au (∥ b)", "relative_intensity": 87, "raman_active": false, "kinetic_energy": "Ta 79%, O 19%"}, {"frequency_cm-1": -25, "symmetry": "Au (∥ b)", "relative_intensity": 25, "raman_active": false, "kinetic_energy": "Bi 60%, Ta 28%"}, {"frequency_cm-1": 49, "symmetry": "Bu (⊥ b)", "relative_intensity": 52, "raman_active": false, "kinetic_energy": "Bi 67%, O 22%"}, {"frequency_cm-1": 58, "symmetry": "Ag", "relative_intensity": null, "raman_active": true, "kinetic_energy": "Bi 93%"}, {"frequency_cm-1": 63, "symmetry": "Au (∥ b)", "relative_intensity": 0, "raman_active": false, "kinetic_energy": "Ta 90%"}, {"frequency_cm-1": 71, "symmetry": "Ag", "relative_intensity": null, "raman_active": true, "kinetic_energy": "Bi 96%"}, {"frequency_cm-1": 73, "symmetry": "Bg", "relative_intensity": null, "raman_active": true, "kinetic_energy": "Ta 96%"}, {"frequency_cm-1": 86, "symmetry": "Bu (⊥ b)", "relative_intensity": 35, "raman_active": false, "kinetic_energy": "Bi 66%, O 17%, Ta 17%"}, {"frequency_cm-1": 88, "symmetry": "Au (∥ b)", "relative_intensity": 4, "raman_active": false, "kinetic_energy": "Ta 81%"}, {"frequency_cm-1": 100, "symmetry": "Bg", "relative_intensity": null, "raman_active": true, "kinetic_energy": "Bi 74%, Ta 20%"}, {"frequency_cm-1": 114, "symmetry": "Au (∥ b)", "relative_intensity": 100, "raman_active": false, "kinetic_energy": "Ta 60%, O 33%"}, {"frequency_cm-1": 135, "symmetry": "Ag", "relative_intensity": null, "raman_active": true, "kinetic_energy": "Ta 71%, O 27%"}, {"frequency_cm-1": 141, "symmetry": "Bu (⊥ b)", "relative_intensity": 44, "raman_active": false, "kinetic_energy": "Ta 60%, O 38%"}, {"frequency_cm-1": 148, "symmetry": "Bg", "relative_intensity": null, "raman_active": true, "kinetic_energy": "Ta 89%"}, {"frequency_cm-1": 149, "symmetry": "Bu (⊥ b)", "relative_intensity": 15, "raman_active": false, "kinetic_energy": "Ta 68%, O 28%"}, {"frequency_cm-1": 167, "symmetry": "Bu (⊥ b)", "relative_intensity": 34, "raman_active": false, "kinetic_energy": "O 50%, Ta 49%"}, {"frequency_cm-1": 167, "symmetry": "Ag", "relative_intensity": null, "raman_active": true, "kinetic_energy": "Ta 58%, O 41%"}, {"frequency_cm-1": 168, "symmetry": "Au (∥ b)", "relative_intensity": 0, "raman_active": false, "kinetic_energy": "Ta 71%, O 28%"}, {"frequency_cm-1": 186, "symmetry": "Ag", "relative_intensity": null, "raman_active": true, "kinetic_energy": "O 60%, Ta 39%"}, {"frequency_cm-1": 189, "symmetry": "Bg", "relative_intensity": null, "raman_active": true, "kinetic_energy": "Ta 55%, O 26%, Bi 19%"}, {"frequency_cm-1": 197, "symmetry": "Bu (⊥ b)", "relative_intensity": 53, "raman_active": false, "kinetic_energy": "O 73%, Ta 27%"}, {"frequency_cm-1": 197, "symmetry": "Au (∥ b)", "relative_intensity": 18, "raman_active": false, "kinetic_energy": "O 54%, Ta 46%"}, {"frequency_cm-1": 209, "symmetry": "Ag", "relative_intensity": null, "raman_active": true, "kinetic_energy": "O 77%, Ta 21%"}, {"frequency_cm-1": 212, "symmetry": "Bu (⊥ b)", "relative_intensity": 24, "raman_active": false, "kinetic_energy": "Ta 64%, O 35%"}, {"frequency_cm-1": 224, "symmetry": "Au (∥ b)", "relative_intensity": 31, "raman_active": false, "kinetic_energy": "O 85%, Ta 15%"}, {"frequency_cm-1": 227, "symmetry": "Bu (⊥ b)", "relative_intensity": 40, "raman_active": false, "kinetic_energy": "O 86%"}, {"frequency_cm-1": 241, "symmetry": "Ag", "relative_intensity": null, "raman_active": true, "kinetic_energy": "O 64%, Ta 34%"}, {"frequency_cm-1": 244, "symmetry": "Bu (⊥ b)", "relative_intensity": 26, "raman_active": false, "kinetic_energy": "O 90%"}, {"frequency_cm-1": 247, "symmetry": "Bg", "relative_intensity": null, "raman_active": true, "kinetic_energy": "O 81%, Ta 18%"}, {"frequency_cm-1": 267, "symmetry": "Ag", "relative_intensity": null, "raman_active": true, "kinetic_energy": "O 89%"}, {"frequency_cm-1": 281, "symmetry": "Au (∥ b)", "relative_intensity": 11, "raman_active": false, "kinetic_energy": "O 96%"}, {"frequency_cm-1": 284, "symmetry": "Bg", "relative_intensity": null, "raman_active": true, "kinetic_energy": "O 97%"}, {"frequency_cm-1": 291, "symmetry": "Bu (⊥ b)", "relative_intensity": 12, "raman_active": false, "kinetic_energy": "O 65%, Ta 32%"}, {"frequency_cm-1": 296, "symmetry": "Ag", "relative_intensity": null, "raman_active": true, "kinetic_energy": "O 78%, Ta 20%"}, {"frequency_cm-1": 302, "symmetry": "Bu (⊥ b)", "relative_intensity": 49, "raman_active": false, "kinetic_energy": "O 68%, Ta 29%"}, {"frequency_cm-1": 306, "symmetry": "Ag", "relative_intensity": null, "raman_active": true, "kinetic_energy": "O 98%"}, {"frequency_cm-1": 311, "symmetry": "Au (∥ b)", "relative_intensity": 21, "raman_active": false, "kinetic_energy": "O 77%, Ta 23%", "motion": "stretches Ta–O"}, {"frequency_cm-1": 315, "symmetry": "Bu (⊥ b)", "relative_intensity": 30, "raman_active": false, "kinetic_energy": "O 83%, Ta 17%"}, {"frequency_cm-1": 318, "symmetry": "Bg", "relative_intensity": null, "raman_active": true, "kinetic_energy": "O 96%"}, {"frequency_cm-1": 334, "symmetry": "Ag", "relative_intensity": null, "raman_active": true, "kinetic_energy": "O 86%"}, {"frequency_cm-1": 339, "symmetry": "Au (∥ b)", "relative_intensity": 7, "raman_active": false, "kinetic_energy": "O 74%, Ta 26%"}, {"frequency_cm-1": 340, "symmetry": "Bu (⊥ b)", "relative_intensity": 12, "raman_active": false, "kinetic_energy": "O 97%"}, {"frequency_cm-1": 352, "symmetry": "Bg", "relative_intensity": null, "raman_active": true, "kinetic_energy": "O 96%"}, {"frequency_cm-1": 356, "symmetry": "Bu (⊥ b)", "relative_intensity": 10, "raman_active": false, "kinetic_energy": "O 84%, Ta 16%"}, {"frequency_cm-1": 360, "symmetry": "Au (∥ b)", "relative_intensity": 0, "raman_active": false, "kinetic_energy": "O 96%", "motion": "stretches Ta–O"}, {"frequency_cm-1": 361, "symmetry": "Ag", "relative_intensity": null, "raman_active": true, "kinetic_energy": "O 95%"}, {"frequency_cm-1": 366, "symmetry": "Bu (⊥ b)", "relative_intensity": 4, "raman_active": false, "kinetic_energy": "O 78%, Ta 20%"}, {"frequency_cm-1": 374, "symmetry": "Ag", "relative_intensity": null, "raman_active": true, "kinetic_energy": "O 97%"}, {"frequency_cm-1": 407, "symmetry": "Bg", "relative_intensity": null, "raman_active": true, "kinetic_energy": "O 96%"}, {"frequency_cm-1": 411, "symmetry": "Ag", "relative_intensity": null, "raman_active": true, "kinetic_energy": "O 98%"}, {"frequency_cm-1": 425, "symmetry": "Bu (⊥ b)", "relative_intensity": 4, "raman_active": false, "kinetic_energy": "O 80%, Ta 20%"}, {"frequency_cm-1": 436, "symmetry": "Ag", "relative_intensity": null, "raman_active": true, "kinetic_energy": "O 99%"}, {"frequency_cm-1": 439, "symmetry": "Bg", "relative_intensity": null, "raman_active": true, "kinetic_energy": "O 100%", "motion": "stretches Ta–O"}, {"frequency_cm-1": 446, "symmetry": "Bu (⊥ b)", "relative_intensity": 1, "raman_active": false, "kinetic_energy": "O 92%"}, {"frequency_cm-1": 447, "symmetry": "Ag", "relative_intensity": null, "raman_active": true, "kinetic_energy": "O 97%"}, {"frequency_cm-1": 449, "symmetry": "Au (∥ b)", "relative_intensity": 30, "raman_active": false, "kinetic_energy": "O 96%", "motion": "stretches Ta–O"}, {"frequency_cm-1": 457, "symmetry": "Bu (⊥ b)", "relative_intensity": 53, "raman_active": false, "kinetic_energy": "O 94%", "motion": "stretches Ta–O"}, {"frequency_cm-1": 469, "symmetry": "Au (∥ b)", "relative_intensity": 24, "raman_active": false, "kinetic_energy": "O 98%", "motion": "stretches Ta–O"}, {"frequency_cm-1": 474, "symmetry": "Ag", "relative_intensity": null, "raman_active": true, "kinetic_energy": "O 99%", "motion": "stretches Ta–O"}, {"frequency_cm-1": 520, "symmetry": "Bg", "relative_intensity": null, "raman_active": true, "kinetic_energy": "O 99%", "motion": "stretches Ta–O"}, {"frequency_cm-1": 535, "symmetry": "Bu (⊥ b)", "relative_intensity": 41, "raman_active": false, "kinetic_energy": "O 93%"}, {"frequency_cm-1": 573, "symmetry": "Bg", "relative_intensity": null, "raman_active": true, "kinetic_energy": "O 99%", "motion": "stretches Ta–O"}, {"frequency_cm-1": 575, "symmetry": "Au (∥ b)", "relative_intensity": 69, "raman_active": false, "kinetic_energy": "O 98%", "motion": "stretches Ta–O"}, {"frequency_cm-1": 591, "symmetry": "Au (∥ b)", "relative_intensity": 24, "raman_active": false, "kinetic_energy": "O 99%", "motion": "stretches Ta–O"}, {"frequency_cm-1": 611, "symmetry": "Ag", "relative_intensity": null, "raman_active": true, "kinetic_energy": "O 99%", "motion": "stretches Ta–O"}, {"frequency_cm-1": 619, "symmetry": "Bg", "relative_intensity": null, "raman_active": true, "kinetic_energy": "O 99%", "motion": "stretches Ta–O"}, {"frequency_cm-1": 626, "symmetry": "Bu (⊥ b)", "relative_intensity": 100, "raman_active": false, "kinetic_energy": "O 95%", "motion": "stretches Ta–O"}, {"frequency_cm-1": 664, "symmetry": "Ag", "relative_intensity": null, "raman_active": true, "kinetic_energy": "O 97%", "motion": "stretches Ta–O"}, {"frequency_cm-1": 678, "symmetry": "Au (∥ b)", "relative_intensity": 0, "raman_active": false, "kinetic_energy": "O 96%", "motion": "stretches Ta–O"}, {"frequency_cm-1": 697, "symmetry": "Bg", "relative_intensity": null, "raman_active": true, "kinetic_energy": "O 97%", "motion": "stretches Ta–O"}, {"frequency_cm-1": 817, "symmetry": "Bu (⊥ b)", "relative_intensity": 98, "raman_active": false, "kinetic_energy": "O 99%", "motion": "stretches Ta–O"}, {"frequency_cm-1": 859, "symmetry": "Bg", "relative_intensity": null, "raman_active": true, "kinetic_energy": "O 100%", "motion": "stretches Ta–O"}, {"frequency_cm-1": 871, "symmetry": "Au (∥ b)", "relative_intensity": 0, "raman_active": false, "kinetic_energy": "O 100%", "motion": "stretches Ta–O"}, {"frequency_cm-1": 940, "symmetry": "Ag", "relative_intensity": null, "raman_active": true, "kinetic_energy": "O 97%", "motion": "stretches Ta–O"}, {"frequency_cm-1": 961, "symmetry": "Bg", "relative_intensity": null, "raman_active": true, "kinetic_energy": "O 99%", "motion": "stretches Ta–O"}]}}, "structure": {"cell": {"a": 5.393, "b": 7.545, "c": 8.25, "beta": 92.55}, "sites": [["Bi", "2e", 0.0409, 0.25, 0.438], ["Ta", "2a", 0, 0, 0], ["Ta", "4f", 0.4729, 0.0062, 0.6995], ["O", "2e", 0.087, 0.25, 0.9838], ["O", "2e", 0.3518, 0.25, 0.6601], ["O", "2e", 0.435, 0.25, 0.3122], ["O", "4f", 0.1573, 0.5563, 0.789], ["O", "4f", 0.2664, 0.537, 0.4681], ["O", "4f", 0.3176, 0.55, 0.1228]], "relaxed_in": "r²SCAN", "starting_structure": "a calculated one from the Alexandria database"}, "ground_state": {"method": "r²SCAN", "program": "dft", "energy_above_hull_meV_per_atom": 11, "magnetic_order": "none"}, "notes_on_the_results": {"notes": ["The second strongest line, at 626 cm⁻¹, is 100% as strong as the strongest, so a small error could make them change places. No line or strength counts as a value, since the structure is unstable.", "The Born charges, as means over directions and each element's atoms, are 5.19 for Bi, 7.50 for Ta and −3.08 for O. A line's dipole needn't follow from the mean Born charges, since their principal values run from 3.72 to 6.34 for Bi, from 6.20 to 9.38 for Ta and from −7.07 to −1.08 for O.", "An imaginary frequency means that in r²SCAN the crystal would distort along that vibration. Moving the atoms along the vibration at 64i cm⁻¹ would lower the space group to P2_1.", "The remaining notes are on the crystal's structure and ground state.", "Without spin–orbit coupling, a wide gap in r²SCAN of an oxide of Bi is typically within about 10% of the measured edge of absorption."]}, "run_times": {"this_property": ["r²SCAN DFPT Γ-point phonons, permittivity and Born charges with their ground state (26 atoms, 24 k-points, further k-points of its own for the field's response): 83 s on 16 vCPUs (AMD EPYC)."]}}